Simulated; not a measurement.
{"fragment": "RuCl", "formula": "RuCl", "covered_by": "CH3*, 6 in the cell, or 5.6 a nm²", "face": "RuAl(100)", "about": "Part of a network of reactions for the thermal atomic layer deposition of RuAl on itself. The slab was cut from the crystal at rev-vdW-DF2's lattice (a = 2.993 Å), and is 8.8 Å thick, with its lowest 57% of atoms held and Al outermost. In rev-vdW-DF2 it had the lowest surface energy of 8 endings of 5 low-index faces that aren't polar, each in its smallest cell, at chemical potentials midway between those of the film's equilibria with its two neighbouring solids. In rev-vdW-DF2's tests of this slab with Cl, CO and an adatom, a finer k-mesh than the energies' moved an energy of adsorption by up to 0.02 eV (0.9%), a wider cell (where the site was the same) by 0.02 eV (0.9%), and more held layers by 0.02 eV (1.2%), where the percentages are of those energies' mean size.", "method": "Plane-wave PAW DFT in our DFT code. rev-vdW-DF2 made the structures and vibrations, from starts that learned potentials proposed, and r²SCAN+rVV10, optB88-vdW and RPBE are single points on those structures. optB88-vdW is close kin to rev-vdW-DF2, so their agreement shows little. RPBE has no dispersion, so it binds large fragments too weakly, to the slab and to each other. A star marks what is adsorbed. Energies are electronic, with no zero-point energy unless they say so. PET-MAD ran with D3 dispersion. The slab is Al48Ru36, with its lowest 48 atoms held, in a cell of 1.07 nm² by 25 Å, with a dipole correction. Its k-mesh is 2×2 shifted for structures and 3×3 for energies, which are extrapolated from a Gaussian smearing of 0.2 eV. Each energy had a search for lower electronic states. rev-vdW-DF2's also tested for a magnet, and the other methods have spin only where it found one. In a bond or a structure the slab's atoms are marked (s) and the layer's (l), and z is from the slab's highest atom under the layer alone. Atoms count as bonded within 1.22 times the sum of their covalent radii plus 0.1 Å, and hollows of different stacking aren't told apart. Wavenumbers are with the slab held still, so by the reduced mass the stretch of a bond to one of its atoms is too low, by up to about half where that atom is much the lighter. The layer is held still too, so the stretch of a heavy atom's bond to one of its light atoms can be several times too low. The layer's copies are spectators, and whatever the equation names is added to them. Every structure has that same count, which stay whole on the slab but are arranged anew, and its energy is taken against the layer alone, as its own search arranged it, which needn't be the lowest way. What is added can squeeze the spectators into the rest of a small cell, which can cost more than on a wide face at this coverage. Only a metal atom that is added, bare or in a complex, may bond to spectators, and not if one of its ligands is their like. Any other bond to one counts as another species, and so as another step. Whether such a layer would form, or last at a process's temperature, isn't tested here.", "the_layer_alone_in_rev-vdW-DF2": {"copies_by_their_bonds": {"C to 1 Al": 6}}, "known_errors": ["Against 9 binding energies of H, O and small molecules on Ru, Rh and Ir, derived from measurements, the mean absolute error was 0.33 eV (29% of the mean size) in rev-vdW-DF2, 0.49 (43%) in r²SCAN+rVV10, 0.33 (29%) in optB88-vdW and 0.29 (25%) in RPBE. In rev-vdW-DF2, all of them were too strong. RPBE's error is mostly that of NH₃ and two alkanes, which it binds too weakly or not at all. In rev-vdW-DF2, 7 differences between them of over 0.2 eV (0.61 on average) were 25% off, and 100% had the right sign. So rev-vdW-DF2 missed our pass mark (0.2 eV and 25%, with differences under 50% off and 85% right in sign). Trends between faces are barely tested. No measured case had a halogen, a precursor or a large ligand, or was on Mo or a compound.", "In all 26 whole reactions that were checked against tabulated enthalpies (of metal halides, carbonyls and RuO₄), all four methods put the way from the gaseous precursor to the film too far uphill, by a mean 1.6 to 1.9 eV a molecule (47% to 57% of the mean size). Their spread doesn't show this error, and how it's shared among the steps is unknown.", "That check is of clean faces. Among spectators only two values were checked, water's binding among O on Ru and CO's barrier to burning among O on Rh (with 0.44 of a layer, against the measured 0.5), and the mean absolute error was 0.18 eV (20% of the mean size) in rev-vdW-DF2, 0.33 (37%) in r²SCAN+rVV10, 0.18 (21%) in optB88-vdW and 0.27 (30%) in RPBE. These are too few for a pass.", "A lower arrangement may exist. A fragment that is no step's reactant has seldom had such a start.", "Of 161 random states and tops on covered faces, a search twice as long from another seed found one lower by over 0.1 eV for 29 (18%), by 1.12 eV at most, and only a higher one for 25. It found one for 1 of the 2 that had none.", "In 14 random cases with no spin in the narrower cells, VASP's r²SCAN+rVV10 gave the saddles' heights over their two ends within 0.008 eV of this program's on average (1.0% of their mean size), and 0.04 eV at worst."], "search": "The learned potential PET-MAD relaxed 56 starts, and then 32 changes to the lowest. Some were set aside, as a spectator rose out of contact with the slab (2 starts); it broke up (2 starts); a spectator broke up (1 start). Another learned potential relaxed the lowest again. DFT relaxed 5 of the proposed structures.", "reaction": "Ru(solid) + HCl(g) → RuCl* + 0.5 H2(g)", "its_energy_eV": {"covered": {"rev-vdW-DF2": -0.03, "r²SCAN+rVV10": -0.19, "optB88-vdW": -0.08, "RPBE": 0.4, "range": "0.59 eV, 337% of their mean size (0.16 eV without RPBE)", "signs": "differ, but only by RPBE's"}, "clean": {"rev-vdW-DF2": -0.46, "r²SCAN+rVV10": -0.24, "optB88-vdW": -0.67, "RPBE": -0.66}}, "rise_from_the_clean_face_eV": {"rev-vdW-DF2": 0.43, "r²SCAN+rVV10": 0.05, "optB88-vdW": 0.59, "RPBE": 1.06, "range": "1.01 eV, 190% of their mean size (0.54 eV without RPBE)", "signs": "agree"}, "in_rev-vdW-DF2": {"bonded": "Ru to 4 Al and 1 Ru; Cl to 1 Al; Ru to a spectator's C (×2)", "bonded_on_the_clean_face": "Ru to 4 Al and 1 Ru", "bonds_to_the_slab_Å": {"Ru1–Al(s)": [2.48, 2.5, 2.51, 2.56], "Ru1–Ru(s)": [2.95], "Cl2–Al(s)": [2.31]}, "own_bonds_Å": {"Ru1–Cl2": 2.63}, "bader_charge_e": -1.63, "bader_charges_e": {"Ru1": -0.89, "Cl2": -0.74}, "work_function_eV": {"the_layer_alone": 4.9, "with_it": 4.78}, "to_the_nearest_spectators_Å": ["Ru1–C(l) 2.18", "Ru1–C(l) 2.20", "Cl2–H(l) 2.78"], "structure_Å": "Ru1 0.00 0.00 1.29; Cl2 -0.79 2.33 2.21; Ru(s) -0.01 0.09 -1.65; Al(s) -0.48 2.12 -0.06; Al(s) 2.00 0.47 -0.15; Al(s) -2.01 -0.39 -0.14; Al(s) 0.40 -1.96 -0.17; C(l) -1.92 -0.73 2.04; C(l) 2.01 0.53 2.02; H(l) 0.73 4.63 2.59"}, "run_times": ["a search for a fragment's layers with the learned potential PET-MAD (140 atoms): 3,608 s on 16 vCPUs (AMD EPYC).", "anneals by molecular dynamics, and relaxations with a learned potential, and not DFT (108 atoms): 121 s on one shared H100.", "relaxations with a learned potential, and not DFT, 2 runs (108 to 110 atoms): 1 s each on one shared H100.", "rev-vdW-DF2 relaxation of a slab in our DFT code, 10 runs (108 to 110 atoms): 53 to 898 s each on 16 vCPUs (AMD EPYC, Intel Xeon).", "rev-vdW-DF2 single point on a slab in our DFT code, with a search for lower electronic states, 3 runs (108 to 110 atoms): 84 to 509 s each on 16 vCPUs (AMD EPYC, Intel Xeon).", "a search for a fragment's poses with the learned potential PET-MAD (86 atoms): 131 s on 16 vCPUs (AMD EPYC).", "a search for a fragment's poses among spectators with the learned potential PET-MAD (110 atoms): 455 s on 16 vCPUs (Intel Xeon).", "r²SCAN+rVV10 single point on a slab in our DFT code, with a search for lower electronic states, 2 runs (108 to 110 atoms): 163 to 320 s each on 16 vCPUs (AMD EPYC, Intel Xeon).", "optB88-vdW single point on a slab in our DFT code, with a search for lower electronic states, 2 runs (108 to 110 atoms): 47 to 91 s each on 16 vCPUs (AMD EPYC).", "RPBE single point on a slab in our DFT code, with a search for lower electronic states, 2 runs (108 to 110 atoms): 37 to 78 s each on 16 vCPUs (AMD EPYC, Intel Xeon).", "rev-vdW-DF2 force constants of an adsorbate by finite differences in our DFT code (110 atoms): 174 s on 16 vCPUs (AMD EPYC)."]}